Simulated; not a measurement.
{"formula": "BaSr3Cl8", "space_group": "Pm-3m", "property": "band gap", "method": {"name": "HSE06, without phonons or spin–orbit coupling, but for the values that name the coupling", "program": "dft"}, "values": {"band_gap_eV": 6.59, "gap_type": "direct", "valence_top_at": "Γ", "conduction_bottom_at": "Γ", "least_direct_gap_eV": 6.59, "band_gap_with_spin_orbit_eV": 6.59}, "structure": {"cell": {"a": 7.039}, "sites": [["Ba", "1a", 0, 0, 0], ["Sr", "3c", 0, 0.5, 0.5], ["Cl", "8g", 0.2552, 0.2552, 0.2552]], "relaxed_in": "r²SCAN+rVV10", "starting_structure": "a calculated one from the Alexandria database"}, "ground_state": {"method": "r²SCAN+rVV10", "program": "dft", "energy_above_hull_meV_per_atom": 19, "band_gap_eV": 5.71, "magnetic_order": "none"}, "notes_on_the_results": {"notes": ["Spin–orbit coupling doesn't change the gap in r²SCAN on this structure, and so is taken not to change HSE06's."], "on_the_method": {"known_error": "In our tests on 19 halides to which it gave over 6 eV, HSE06 was 2 eV narrower than the measured gap on average."}}, "run_times": {"this_property": ["HSE06 single point with band energies (12 atoms, 3×3×3 k-mesh, bands at 2 k-points): 7 s on 16 vCPUs (AMD EPYC).", "r²SCAN single point, 2 runs (12 atoms): 8 s (32 k-points) and 10 s (108 k-points) on 4 vCPUs (Intel Xeon).", "r²SCAN single point with band energies, 2 runs (12 atoms, 32 k-points): 11 s (bands at 2 k-points) and 17 s (bands at 19 k-points) on 4 vCPUs (Intel Xeon).", "r²SCAN+SOC single point with band energies (12 atoms, 32 k-points, with a search for the band edges over many further k-points): 4 s on 16 vCPUs (AMD EPYC).", "Together these used 6.0 vCPU-minutes.", "Of these, the runs added for a study of the band edges with spin–orbit coupling (methods run: r²SCAN, r²SCAN+SOC) used 4.1 vCPU-minutes.", "A calculation may also rest on runs that weren't added for it."]}}